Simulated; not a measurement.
{"material": "amorphous Al₈₀Y₂₀ oxide", "nominal_atomic_percent": {"Al": 32.0, "O": 60.0, "Y": 8.0}, "how_its_cells_were_made": "The learned potential PET-MAD-S 1.6 cooled 6 melts of about 100 atoms (starting temperature 3400 to 3900 K) at 75 to 85 K/ps, with its pressure corrected to DFT's, to 45% of their starting temperature, and then to 300 K in a few ps. VASP, in r²SCAN+rVV10 without spin, then relaxed each glass's atoms and volume at 0 K. Springs kept the hot anions from pairing. So fast a quench leaves more disorder than a real glass has, and the composition may really crystallise or unmix.", "cell": "Number 3 of 6. One cell's values scatter about the glass's.", "atoms_in_the_cell": {"Al": 32, "O": 60, "Y": 8}, "structure": {"method": "A learned potential's quench, last relaxed in r²SCAN+rVV10 by our DFT code.", "cubic_cell_side_angstrom": 10.558, "positions_angstrom": {"Al": [[5.81, 7.56, 3.81], [2.81, 6.11, 8.58], [5.0, 6.68, 6.46], [4.17, 3.54, 7.75], [4.34, 8.63, 9.11], [6.66, 4.77, 7.85], [5.37, 2.99, 10.46], [3.46, 0.95, 9.03], [9.16, 6.1, 9.28], [2.04, 6.77, 5.51], [9.6, 2.99, 7.36], [9.81, 0.23, 2.21], [5.09, 0.74, 2.45], [9.54, 0.86, 9.34], [7.04, 5.62, 0.41], [2.07, 7.81, 0.45], [1.82, 0.84, 1.38], [0.29, 5.48, 7.54], [6.77, 8.75, 1.36], [3.35, 2.89, 2.05], [9.6, 8.78, 0.37], [8.15, 3.48, 5.38], [8.17, 7.35, 6.7], [2.81, 1.32, 5.87], [9.84, 5.75, 4.39], [6.54, 0.43, 10.28], [1.34, 10.02, 9.7], [8.98, 8.24, 3.58], [7.08, 10.02, 7.84], [1.7, 5.59, 2.72], [5.15, 9.94, 5.38], [9.69, 5.82, 1.46]], "O": [[5.58, 3.69, 8.82], [8.9, 7.05, 5.13], [6.75, 2.95, 4.57], [0.61, 8.37, 10.05], [7.94, 9.41, 0.21], [0.09, 10.35, 8.43], [3.61, 3.22, 0.32], [7.26, 8.34, 3.08], [1.64, 6.54, 7.25], [10.14, 0.32, 0.41], [9.7, 6.69, 2.93], [9.2, 6.99, 0.22], [8.32, 9.02, 7.12], [3.49, 10.36, 5.31], [9.47, 6.64, 7.65], [9.2, 4.16, 4.14], [2.77, 4.37, 8.35], [2.99, 9.8, 8.75], [9.28, 9.7, 4.59], [0.83, 0.49, 2.95], [2.33, 6.11, 10.25], [6.84, 2.07, 0.54], [2.85, 2.71, 4.76], [1.97, 9.64, 0.97], [3.67, 6.26, 5.34], [4.98, 1.27, 9.75], [5.83, 10.24, 1.24], [5.54, 8.18, 5.48], [5.79, 5.83, 3.54], [4.19, 7.14, 8.03], [1.08, 5.65, 4.42], [10.54, 5.04, 9.21], [5.87, 9.43, 8.96], [1.57, 2.6, 1.84], [3.82, 8.02, 0.08], [5.75, 4.55, 0.84], [8.33, 4.8, 1.28], [6.28, 0.17, 6.46], [3.52, 1.88, 7.46], [8.03, 3.95, 7.08], [1.45, 8.35, 5.07], [3.2, 4.65, 2.7], [9.12, 2.02, 5.89], [9.7, 9.04, 2.13], [0.1, 4.12, 6.51], [0.6, 4.94, 1.54], [6.34, 7.14, 0.83], [5.11, 4.59, 6.62], [5.06, 2.58, 2.62], [7.82, 0.66, 8.91], [1.99, 1.2, 10.06], [6.71, 6.42, 6.99], [5.8, 0.1, 3.9], [8.73, 1.44, 2.88], [7.53, 5.48, 9.29], [2.11, 7.2, 2.16], [10.05, 2.46, 8.92], [3.37, 0.83, 2.28], [4.47, 8.21, 2.91], [1.09, 0.99, 5.83]], "Y": [[7.32, 3.19, 2.32], [0.6, 2.41, 4.23], [7.73, 0.65, 4.76], [4.69, 4.16, 4.44], [1.48, 3.73, 10.3], [4.37, 6.34, 1.51], [0.09, 9.66, 6.3], [2.53, 9.25, 3.27]]}}, "density": {"method": "The volume that VASP's r²SCAN+rVV10 gave after the learned potential's quench.", "known_error": "It was 4% from the measured density (root mean square) in 45 oxide glasses and dense films.", "g_per_cm3": 3.58}, "thermal_conductivity": {"method": "Calculated by the harmonic theory of Allen and Feldman, in r²SCAN+rVV10 without spin, by our plane-wave PAW DFT code. That relaxed the cell's atoms again at its volume, to 0.003 eV/Å, and found its force constants by perturbation theory, at 500 eV and Γ. They were interpolated to 4×4×4 wavevectors, with the long-ranged forces of the Born charges. A mode's diffusivity sums its couplings to the others by the heat flux, and we gave that sum's delta function a Gaussian's standard deviation of 1.4 meV, which is four spacings of the lower half of the modes. The modes have Bose–Einstein statistics, and the structure is frozen at every temperature. Anharmonicity, the long free paths of sound waves, any electrons' heat and a film's interfaces are left out.", "known_error": "It usually reads low, and it failed its check on films. For about 55 bulk oxide glasses at room temperature, it gave a median 0.8 of the measured value, and 0.65 to 1.1 for eight in ten. About a quarter of those were measured as diffusivities, which we multiplied by our own heat capacities. For 19 oxide and nitride films the median was 0.8 too, but that range was 0.5 to 1.6, and it predicted the changes between one laboratory's films no better than assuming none. In–Zn and In–Ga–Zn oxides read 0.45 to 0.75, and no oxide of Hf or Zr could be checked. Other temperatures are nearly unchecked, and the cold values can be much lower still, as Si₃N₄'s was at 100 K.", "at_300_k_w_per_m_k": 1.22, "along_x_y_and_z_at_300_k_w_per_m_k": [1.23, 1.19, 1.26], "by_temperature_w_per_m_k": {"100 K": 0.516, "150 K": 0.781, "200 K": 0.977, "250 K": 1.12, "300 K": 1.22, "400 K": 1.36, "500 K": 1.44, "600 K": 1.49}}, "dielectric_response": {"method": "Perturbation theory in r²SCAN+rVV10 by our DFT code, on a shifted 2×2×2 mesh, with the ions' part from the harmonic modes at Γ. One soft mode can dominate that part in a cell.", "known_error": "These weren't themselves checked against measurements. In 356 oxide cells both constants were a median 2% above those of a method in VASP, whose static constant erred by about 25% against measured oxides. That one was 1.6 to 1.8 times too high for five of nine films with much La or Zr, and only 0.4 to 0.6 of the four highest measured constants, those of Nb₂O₅, SrTa₂O₆, LaLuO₃ and a bismuth borate.", "electronic_dielectric_constant": 3.01, "static_dielectric_constant": 10.0, "mean_born_charges_e": {"Al": 2.71, "O": -1.93, "Y": 3.62}}, "run_times": ["r²SCAN+rVV10 relaxation, perturbation theory with a field and Allen–Feldman sums in our DFT code (100 atoms): 356 s on 16 vCPUs (AMD EPYC)."]}